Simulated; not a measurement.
{"formula": "Ba4Te3S", "space_group": "P2/c", "property": "band gap under pressure", "method": {"name": "r²SCAN+rVV10, from cells of slightly less and more volume with the shape and atoms relaxed, at 0 K", "program": "dft", "known_error": "In our tests of r²SCAN on nine mostly stiff crystals without moments, the gap's dE/d ln V was on average 1.0 eV from the measured one and its dE/dP 7 meV per GPa, though a soft crystal's error per GPa can be many times that."}, "notes": ["The slopes leave out spin–orbit coupling, which can change them.", "The remaining notes are on the crystal's structure and ground state.", "The gap in r²SCAN+rVV10 is typically 20 to 30% too narrow, by our tests.", "With spin–orbit coupling a gap in r²SCAN+rVV10 is usually too narrow, so it needn't be nearer the real one than the gap without."], "values": {"gap_slope_with_pressure_meV_per_GPa": -58.8, "gap_slope_with_log_volume_eV": 2.06, "least_direct_gap_slope_with_log_volume_eV": 2.06, "hydrostatic_bulk_modulus_GPa": 35.0}, "structure": {"cell": {"a": 8.417, "b": 9.72, "c": 8.393, "beta": 109.52}, "sites": [["Ba", "4g", 0.2559, 0.1351, 0.0108], ["Ba", "4g", 0.2681, 0.3842, 0.4962], ["Te", "2e", 0, 0.1259, 0.25], ["Te", "2e", 0, 0.6237, 0.25], ["Te", "2f", 0.5, 0.8735, 0.25], ["S", "2f", 0.5, 0.3789, 0.25]], "relaxed_in": "r²SCAN+rVV10", "starting_structure": "a calculated one from the Alexandria database"}, "ground_state": {"method": "r²SCAN+rVV10", "program": "dft", "energy_above_hull_meV_per_atom": 31, "band_gap_eV": 1.9, "band_gap_with_spin_orbit_eV": 1.68, "magnetic_order": "none"}, "notes_on_the_results": {"notes": ["With 2% less and more volume (steps of 0.02 in ln V), and the shape and atoms relaxed, the pressure changes by +0.73 and −0.67 GPa, which is a bulk modulus of 35.0 GPa. Each 1% of volume changes a by 0.33%, b by 0.34% and c by 0.33%, and the angles too.", "The r²SCAN+rVV10 gap changes by −42 meV when squeezed and by +40 meV when stretched, so dE/d ln V is 2.06 eV and dE/dP is −58.8 meV per GPa.", "The gap stays direct, so the least direct gap has nearly the same slope."]}, "run_times": {"this_property": ["r²SCAN+rVV10 relaxation in a fixed cell, 7 runs (16 atoms, 60 k-points): from 16 s (1 step) to 34 s (3 steps) on 16 vCPUs, summing to 2.9 min.", "r²SCAN+rVV10 single point with band energies, 3 runs (16 atoms, 16 k-points, bands at 56 k-points): 18 to 29 s each on 16 vCPUs, summing to 69 s.", "Together these used 65 vCPU-minutes."]}}